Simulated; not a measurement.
{"subject": "A step of wet etching: the Si–N bond of Si(OSiH₃)₃–NHSiH₃, attacked in water by HF with HCl, with 3 further water molecules", "context": "The cluster is a free molecule that stands for one site of silicon oxynitride, with no lattice to hold it. The etchant is met in HF–HCl cleans. Clusters and etchants are crossed systematically, so this needn't be a workable etch, and one step's rate isn't a film's etch rate.", "cluster_smiles": "[SiH3]O[Si:1](O[SiH3])(O[SiH3])[NH:2][SiH3]", "etchant_smiles": "[FH:3].Cl", "numbered_atoms": "1 is the centre, 2 leaves it, and 3 or an atom like it attacks. Protons on N, O, S and halogens are free to move, so the names are of the starting forms.", "total_charge": 0, "method": {"search": "A learned potential (OrbMol-v2), with a correction for the solvent that we fitted to DFT, searched at random for the complexes, intermediates and saddles, with protons passing directly or by way of the other molecules. It kept only paths on which the named etchant breaks the named bond, though a water may bind the centre too, and which leave the cluster's other bonds whole. So an attack by another of the molecules, on another bond or on a capping group may be faster. Most of that search ran on a quicker network that we taught to copy the potential, which then refined the lowest. All structures are closed shells, so no path by way of radicals, or of the solid's own electrons and holes, was searched.", "structures_and_vibrations": "B3LYP-D4 in PySCF, in a C-PCM continuum of water with SMD's radii (but at least 2 Å for metals), then converged the lowest candidates, followed each saddle downhill to both its ends by relaxations in short steps, and gave the vibrations, by differences of its forces. Its basis is def2-SVP on H to F, and def2-TZVP on heavier atoms without the main groups' f functions, with diffuse functions on N, chalcogens and halogens. Every structure, vibration and energy here is from DFT or beyond. ", "energies": "Final energies are single points by PySCF, in the def2-TZVPD basis with density fitting, in SMD's continuum of water at 25 °C, with SMD18's radii for Br and I and at least 2 Å for each metal. Elements past Kr have def2's scalar-relativistic core potentials, and there is no other relativity, no spin–orbit coupling and no counterpoise correction. The second continuum is C-PCM, with 1.2 times the van der Waals radii (1.32 Å for H, and at least 2.4 Å for metals) and no surface tensions. The values in a vacuum are on the same structures. There most ions with two or more negative charges don't bind their last electrons, which only the basis holds in. CCSD(T) is a composite estimate of its basis limit in a vacuum, with ωB97M-V's solvation energy added: Hartree–Fock in quadruple zeta, MP2's correlation extrapolated from triple and quadruple zeta (both by PySCF), and Psi4's DLPNO-CCSD(T) less its local MP2 in triple zeta, with its normal cut-offs, but for a tight one on pairs and looser ones on triples. The bases are jun-cc-pV(n+d)Z for H, B to F and Al to Cl, cc-pwCVnZ for the d block, and aug-cc-pwCVnZ less its highest diffuse shell for the heavier p block, with core potentials from Cu on. The d block's outer cores and the heavier p block's d shells are correlated, and other cores are frozen. On 14 small reactions of ours, the local approximation was 0.014 eV (0.6% of their mean size) from canonical CCSD(T) on average, and at most 0.04 eV (3%), and bound every complex a little too weakly.", "charges_and_bond_orders": "Charges, Wiberg's bond orders (both in intrinsic atomic orbitals) and frontier levels are ωB97M-V's in SMD. Atoms are numbered by their lines in that point's own structure, and angles are in degrees.", "free_energies": "A free energy adds to each method's energy the zero-point and thermal terms of a rigid rotor and harmonic oscillator, with Grimme's free-rotor entropy for soft modes, at 1 mol/L. Each state is the lowest arrangement that was found for it, with no symmetry number or entropy of conformers, so values are for one bond. Changes of conformer and of hydrogen bonds, the moves of protons away from an intermediate's centre or within the reactants' and products' complexes, and a metal's uptake of water are all taken to be fast.", "barriers_and_rates": "The barrier is the largest rise in free energy along the path, from the separate reactants, their complex, or any intermediate that is reached before that rise's top. B3LYP-D4, with estimated thermal terms, judges which minima off the path are so reached. But where such a minimum seemed deep enough to raise the barrier, and its way in lay within about 30 kJ/mol of that top, ωB97M-V at 25 °C settles it for all methods. Every method's barrier is along the path that is lowest by ωB97M-V, which needn't be its own lowest. Rates are Eyring's, with no tunnelling or recrossing. The continuum is that of pure water at 25 °C at every temperature, which is a rough stand-in for a hot or concentrated bath, and its own entropy is counted in the energy. Bringing molecules together costs a gas's entropy here, so a barrier from the separate reactants probably grows too fast with temperature, by roughly 15 kJ/mol in 100 K, and these rates give no reliable activation energy."}, "known_errors": "These calculations missed their check against measurements, in every method. On 31 measured rates of molecules in water, ωB97M-V's barriers are 13 kJ/mol (17%) off on average, which is over a hundredfold in rate. It orders 49 of 53 clearly different pairs of molecules' rates rightly, but its differences are about as far off as the measured ones are large. Against 19 etch rates of Si, Ge and their compounds, each taken as one site's barrier, it's 27 kJ/mol (30%) off, and orders only 16 of 21 clear pairs rightly, so it doesn't predict selectivities. Its 22 activation energies are 30 kJ/mol (51%) too low on average. No molecule tested an oxidation, fluoride's attack on Si, or any bond of Si or Ge but Si–O, and nothing tested HfO₂, ZrO₂, a low-k film or any III–V compound but AlN. For Si–N bonds, ωB97M-V's barriers are 38 kJ/mol (40%) too low on average against six etch rates of silicon nitride, and they wrongly make it faster than silica in dilute HF. In our own tests, three new searches in place of the one, with an earlier and less thorough way of following them up, moved 102 barriers by 4 kJ/mol (6%) on average, 13 of them by over 10, and by at most 26. Converging and vibrating the structures again in a triple-zeta basis on every atom moved 21 smaller cases' barriers by 1.2 kJ/mol (1.4%) on average, and by at most 4. The forces leave out the grid's response. Adding it, on a finer grid, moved 34 structures' free energies by 0.3 kJ/mol on average (0.4% of a typical barrier), and by at most 3.", "separate_reactants": {"about": "The zero of every level is the cluster alone at 1 mol/L, and the etchant together with its waters at 1 mol/L, each in the continuum. That leaves out the coming together of Cl⁻, H₃O⁺ and HF from a dilute bath, whose free energy is +45 kJ/mol by ωB97M-V at 1 mol/L, from three waters round each.", "cluster": {"centre": "Si3", "centre's_charge": 1.9, "centre's_neighbours": [{"atoms": "Si3–N2", "group": "NH(Si), which leaves", "length_ang": 1.697, "bond_order": 0.79, "charge": -1.2, "hydrogen_bonds_accepted": 0}, {"atoms": "Si3–O4", "group": "O(Si)", "length_ang": 1.627, "bond_order": 0.72, "charge": -1.01, "hydrogen_bonds_accepted": 0, "angle_from_the_leaving_atom": 106}, {"atoms": "Si3–O6", "group": "O(Si)", "length_ang": 1.635, "bond_order": 0.71, "charge": -1.01, "hydrogen_bonds_accepted": 0, "angle_from_the_leaving_atom": 114}, {"atoms": "Si3–O8", "group": "O(Si)", "length_ang": 1.626, "bond_order": 0.73, "charge": -1.01, "hydrogen_bonds_accepted": 0, "angle_from_the_leaving_atom": 112}], "highest_filled_eV": -9.997, "lowest_empty_eV": 0.778}, "etchant_with_its_waters": {"molecules": "Cl⁻ + HF + H₃O⁺ + 2 H₂O", "highest_filled_eV": -9.801, "imaginary_modes_counted_as_real_per_cm": ["38i"]}}, "mechanism": "associative: the centre takes a new group, and the bond breaks afterwards", "lowest_path_found": [{"point": "the reactants' complex", "molecules": "Si₅H₁₄NO₃⁺ + F⁻ + Cl⁻ + H₃O⁺ + 2 H₂O", "free_energy_at_25_C_kJ_per_mol": {"ωB97M-V": 17.8, "PBE0-D3(BJ)": 15.9, "r²SCAN-D4": 17.7, "LC-ωPBE-D3(BJ)": 15.3, "ωB97M-V in C-PCM": 17.3}, "energy_without_thermal_terms_by_ωB97M-V_kJ_per_mol": -51.1, "centre": "Si3", "centre's_charge": 1.93, "centre's_neighbours": [{"atoms": "Si3–N8", "group": "NH₂(Si), which leaves", "length_ang": 1.793, "bond_order": 0.59, "charge": -0.99, "hydrogen_bonds_accepted": 0}, {"atoms": "Si3–O2", "group": "O(Si)", "length_ang": 1.608, "bond_order": 0.77, "charge": -1.0, "hydrogen_bonds_accepted": 0, "angle_from_the_leaving_atom": 107}, {"atoms": "Si3–O4", "group": "O(Si)", "length_ang": 1.602, "bond_order": 0.77, "charge": -1.0, "hydrogen_bonds_accepted": 0, "angle_from_the_leaving_atom": 104}, {"atoms": "Si3–O6", "group": "O(Si)", "length_ang": 1.598, "bond_order": 0.79, "charge": -1.0, "hydrogen_bonds_accepted": 0, "angle_from_the_leaving_atom": 107}], "imaginary_modes_counted_as_real_per_cm": ["7i"]}, {"point": "saddle 1", "what": "Between the two ends of its descents, Si3–F10 forms, H32 moves from O13 to O14 and H33 moves from F10 to O13.", "unstable_mode_per_cm": "204i", "that_mode_mostly_changes": ["Si3–F10", "F10–H33", "O13–H33"], "free_energy_at_25_C_kJ_per_mol": {"ωB97M-V": 33.9, "PBE0-D3(BJ)": 43.6, "r²SCAN-D4": 39.4, "LC-ωPBE-D3(BJ)": 36.8, "ωB97M-V in C-PCM": 32.4}, "energy_without_thermal_terms_by_ωB97M-V_kJ_per_mol": -43.0, "centre": "Si3", "centre's_charge": 1.89, "centre's_neighbours": [{"atoms": "Si3–N8", "group": "NH₂(Si), which leaves", "length_ang": 1.848, "bond_order": 0.53, "charge": -0.95, "hydrogen_bonds_accepted": 0}, {"atoms": "Si3–O2", "group": "O(Si)", "length_ang": 1.623, "bond_order": 0.73, "charge": -0.99, "hydrogen_bonds_accepted": 1, "angle_from_the_leaving_atom": 97}, {"atoms": "Si3–O4", "group": "O(Si)", "length_ang": 1.602, "bond_order": 0.77, "charge": -1.0, "hydrogen_bonds_accepted": 0, "angle_from_the_leaving_atom": 100}, {"atoms": "Si3–O6", "group": "O(Si)", "length_ang": 1.61, "bond_order": 0.77, "charge": -1.0, "hydrogen_bonds_accepted": 0, "angle_from_the_leaving_atom": 98}, {"atoms": "Si3–F10", "group": "F", "length_ang": 2.328, "bond_order": 0.16, "charge": -0.58, "hydrogen_bonds_accepted": 1, "angle_from_the_leaving_atom": 177}], "other_changing_bonds": [{"atoms": "F10–H33", "length_ang": 1.182, "bond_order": 0.37}, {"atoms": "O13–H32", "length_ang": 1.026, "bond_order": 0.65}, {"atoms": "O13–H33", "length_ang": 1.165, "bond_order": 0.46}, {"atoms": "O14–H32", "length_ang": 1.544, "bond_order": 0.18}], "other_imaginary_modes_counted_as_real_per_cm": ["26i"]}, {"point": "intermediate 1", "what": "an adduct", "molecules": "Si₅H₁₄NO₃F + Cl⁻ + H₃O⁺ + 2 H₂O", "free_energy_at_25_C_kJ_per_mol": {"ωB97M-V": -6.9, "PBE0-D3(BJ)": 3.7, "r²SCAN-D4": -1.9, "LC-ωPBE-D3(BJ)": -1.5, "ωB97M-V in C-PCM": -1.4}, "energy_without_thermal_terms_by_ωB97M-V_kJ_per_mol": -96.8, "centre": "Si3", "centre's_charge": 1.88, "centre's_neighbours": [{"atoms": "Si3–N8", "group": "NH₂(Si), which leaves", "length_ang": 1.966, "bond_order": 0.44, "charge": -0.93, "hydrogen_bonds_accepted": 0}, {"atoms": "Si3–O2", "group": "O(Si)", "length_ang": 1.652, "bond_order": 0.69, "charge": -1.01, "hydrogen_bonds_accepted": 0, "angle_from_the_leaving_atom": 87}, {"atoms": "Si3–O4", "group": "O(Si)", "length_ang": 1.646, "bond_order": 0.71, "charge": -1.01, "hydrogen_bonds_accepted": 0, "angle_from_the_leaving_atom": 88}, {"atoms": "Si3–O6", "group": "O(Si)", "length_ang": 1.68, "bond_order": 0.65, "charge": -0.99, "hydrogen_bonds_accepted": 1, "angle_from_the_leaving_atom": 89}, {"atoms": "Si3–F10", "group": "F", "length_ang": 1.722, "bond_order": 0.49, "charge": -0.61, "hydrogen_bonds_accepted": 0, "angle_from_the_leaving_atom": 179}]}, {"point": "saddle 2", "what": "Between the two ends of its descents, Si3–N8 breaks.", "unstable_mode_per_cm": "151i", "that_mode_mostly_changes": ["Si3–N8"], "free_energy_at_25_C_kJ_per_mol": {"ωB97M-V": 8.7, "PBE0-D3(BJ)": 17.7, "r²SCAN-D4": 14.5, "LC-ωPBE-D3(BJ)": 15.9, "ωB97M-V in C-PCM": 13.4}, "energy_without_thermal_terms_by_ωB97M-V_kJ_per_mol": -70.2, "centre": "Si3", "centre's_charge": 1.95, "centre's_neighbours": [{"atoms": "Si3–N8", "group": "NH₂(Si), which leaves", "length_ang": 2.502, "bond_order": 0.17, "charge": -0.98, "hydrogen_bonds_accepted": 0}, {"atoms": "Si3–O2", "group": "O(Si)", "length_ang": 1.608, "bond_order": 0.75, "charge": -1.0, "hydrogen_bonds_accepted": 0, "angle_from_the_leaving_atom": 83}, {"atoms": "Si3–O4", "group": "O(Si)", "length_ang": 1.644, "bond_order": 0.69, "charge": -0.99, "hydrogen_bonds_accepted": 1, "angle_from_the_leaving_atom": 81}, {"atoms": "Si3–O6", "group": "O(Si)", "length_ang": 1.619, "bond_order": 0.74, "charge": -1.0, "hydrogen_bonds_accepted": 0, "angle_from_the_leaving_atom": 79}, {"atoms": "Si3–F10", "group": "F", "length_ang": 1.646, "bond_order": 0.58, "charge": -0.6, "hydrogen_bonds_accepted": 0, "angle_from_the_leaving_atom": 178}]}, {"point": "the products' complex", "molecules": "Si₄H₉O₃F + SiH₆N⁺ + Cl⁻ + 3 H₂O", "free_energy_at_25_C_kJ_per_mol": {"ωB97M-V": -64.0, "PBE0-D3(BJ)": -48.5, "r²SCAN-D4": -48.7, "LC-ωPBE-D3(BJ)": -58.5, "ωB97M-V in C-PCM": -58.1}, "energy_without_thermal_terms_by_ωB97M-V_kJ_per_mol": -136.4, "centre": "Si3", "centre's_charge": 1.99, "centre's_neighbours": [{"atoms": "Si3–N8", "group": "NH₃(Si), which leaves", "length_ang": 4.071, "bond_order": 0, "charge": -0.78, "hydrogen_bonds_accepted": 0}, {"atoms": "Si3–O2", "group": "O(Si)", "length_ang": 1.614, "bond_order": 0.74, "charge": -1.01, "hydrogen_bonds_accepted": 0}, {"atoms": "Si3–O4", "group": "O(Si)", "length_ang": 1.604, "bond_order": 0.76, "charge": -1.01, "hydrogen_bonds_accepted": 0}, {"atoms": "Si3–O6", "group": "O(Si)", "length_ang": 1.604, "bond_order": 0.75, "charge": -1.01, "hydrogen_bonds_accepted": 0}, {"atoms": "Si3–F10", "group": "F", "length_ang": 1.61, "bond_order": 0.62, "charge": -0.58, "hydrogen_bonds_accepted": 0}]}], "barrier": {"at_25_C_kJ_per_mol": {"ωB97M-V": 33.9, "PBE0-D3(BJ)": 43.6, "r²SCAN-D4": 39.4, "LC-ωPBE-D3(BJ)": 36.8, "ωB97M-V in C-PCM": 32.4}, "range_over_the_methods_kJ_per_mol": 11.2, "that_range_as_percent_of_ωB97M-V's_barrier": 33, "by_ωB97M-V_it_runs": "from the separate reactants to saddle 1", "its_parts_by_ωB97M-V_kJ_per_mol": {"energy_in_a_vacuum": -52.4, "the_continuum": 9.5, "zero_point_energy": 16.4, "thermal_enthalpy": -1.0, "minus_T_times_entropy": 61.4}, "the_same_rise_by_the_structures'_B3LYP-D4_kJ_per_mol": 37.9}, "rates": [{"celsius": 25, "barrier_by_ωB97M-V_kJ_per_mol": 33.9, "log10_of_the_rate_per_second_with_1_mol_per_L_of_etchant_with_its_parts_together": {"ωB97M-V": 6.8, "PBE0-D3(BJ)": 5.2, "r²SCAN-D4": 5.9, "LC-ωPBE-D3(BJ)": 6.4, "ωB97M-V in C-PCM": 7.1}}, {"celsius": 80, "barrier_by_ωB97M-V_kJ_per_mol": 45.0, "log10_of_the_rate_per_second_with_1_mol_per_L_of_etchant_with_its_parts_together": {"ωB97M-V": 6.2, "PBE0-D3(BJ)": 4.8, "r²SCAN-D4": 5.4, "LC-ωPBE-D3(BJ)": 5.8, "ωB97M-V in C-PCM": 6.4}}], "net_reaction": {"about": "That bond's reaction with the neutral reagent, between separate molecules in the continuum with no explicit water, each at 1 mol/L but for water, which is pure. Against eight measured equilibria, ωB97M-V's net reactions are 28 kJ/mol (109%) too favourable for the four in which HF replaces a borate's OH, and 6 (47%) off on average for the rest. Against the NBS tables (Wagman et al., J. Phys. Chem. Ref. Data 11, Suppl. 2, 1982), ωB97M-V in SMD hydrates a lone HF 14 kJ/mol (43%) too weakly, and a water 4 kJ/mol (16%) too strongly, which by itself makes the side with HF too high.", "smiles": "F + [SiH3]N[Si](O[SiH3])(O[SiH3])O[SiH3] >> F[Si](O[SiH3])(O[SiH3])O[SiH3] + N[SiH3]", "free_energy_at_25_C_kJ_per_mol": {"ωB97M-V": -66.6, "PBE0-D3(BJ)": -61.6, "r²SCAN-D4": -71.6, "LC-ωPBE-D3(BJ)": -59.2, "CCSD(T)": -68.1, "ωB97M-V in C-PCM": -69.0}, "energy_without_thermal_terms_by_ωB97M-V_kJ_per_mol": -57.2}, "starts_in_the_search": 10178, "series": ["Si–NHSiH₃, with NH₂ or OSiH₃ on the centre, in which what changes is the number of OSiH₃ groups on the centre", "Si(OSiH₃)₃–NHSiH₃ with each etchant"], "structures_ang": {"the separate cluster": ["Si -1.515 -2.627 -0.269", "N -1.395 -1.097 0.542", "Si -0.470 0.241 0.056", "O 0.039 -0.096 -1.452", "Si 1.338 -0.160 -2.464", "O 0.831 0.514 1.007", "Si 1.923 -0.288 1.950", "O -1.337 1.615 0.076", "Si -1.200 3.212 0.478", "H -2.203 -3.566 0.648", "H -2.288 -2.540 -1.535", "H -0.168 -3.153 -0.604", "H -1.940 -1.002 1.400", "H 2.587 -0.250 -1.671", "H 1.365 1.059 -3.306", "H 1.194 -1.359 -3.321", "H 3.128 0.563 2.068", "H 1.342 -0.527 3.292", "H 2.277 -1.586 1.326", "H -1.020 3.349 1.943", "H -0.039 3.812 -0.222", "H -2.448 3.885 0.057"], "the reactants' complex": ["Si 1.733 -2.420 -0.958", "O 1.059 -0.903 -1.075", "Si 1.041 0.576 -0.443", "O 2.435 0.985 0.232", "Si 4.018 1.461 0.290", "O 0.531 1.665 -1.495", "Si -0.287 2.137 -2.856", "N -0.127 0.563 0.917", "Si 0.062 1.785 2.257", "F 0.014 -1.899 1.805", "Cl -2.941 1.205 -0.336", "O -1.998 -2.620 0.784", "O -3.788 -0.969 1.764", "O -2.073 -1.541 -1.613", "H 2.493 -2.660 -2.207", "H 2.644 -2.473 0.205", "H 0.643 -3.408 -0.835", "H 4.193 2.661 -0.560", "H 4.336 1.772 1.699", "H 4.868 0.355 -0.203", "H -1.099 1.012 -3.368", "H -1.136 3.296 -2.514", "H 0.722 2.531 -3.868", "H -0.104 -0.423 1.340", "H 0.292 3.092 1.614", "H -1.203 1.748 3.014", "H 1.212 1.345 3.066", "H -1.042 -2.319 1.264", "H -1.097 0.681 0.518", "H -1.972 -2.283 -0.169", "H -2.713 -2.054 1.224", "H -3.560 -0.657 2.654", "H -3.597 -0.203 1.169", "H -1.184 -1.399 -1.975", "H -2.376 -0.642 -1.342"], "saddle 1": ["Si -2.303 -0.264 1.602", "O -1.263 0.353 0.454", "Si -0.320 -0.196 -0.747", "O 1.261 -0.128 -0.499", "Si 2.821 -0.547 -0.818", "O -0.910 -1.339 -1.716", "Si -1.110 -2.977 -1.870", "N -0.530 1.247 -1.882", "Si -2.153 2.078 -1.890", "F -0.183 -2.019 0.695", "Cl 1.389 3.615 -1.235", "O 0.477 2.567 1.565", "O 1.302 -1.734 2.490", "O 2.129 0.696 2.613", "H -3.251 0.833 1.899", "H -3.034 -1.427 1.059", "H -1.561 -0.619 2.829", "H 3.699 0.535 -0.326", "H 2.990 -0.717 -2.281", "H 3.141 -1.817 -0.127", "H 0.181 -3.677 -1.693", "H -2.118 -3.475 -0.911", "H -1.598 -3.191 -3.252", "H -0.285 0.948 -2.837", "H -2.201 2.924 -0.687", "H -3.182 1.020 -1.882", "H -2.201 2.875 -3.131", "H 0.189 1.993 -1.654", "H 2.096 -2.277 2.347", "H -0.296 2.045 1.293", "H 0.817 2.949 0.719", "H 1.616 -0.759 2.539", "H 0.579 -1.881 1.588", "H 1.531 1.388 2.219", "H 2.281 0.976 3.529"], "intermediate 1": ["Si -0.008 -1.700 -3.704", "O -0.369 -1.181 -2.179", "Si 0.348 -0.239 -1.026", "O 1.386 -0.887 0.074", "Si 3.022 -1.030 0.231", "O -0.120 1.367 -0.882", "Si 0.182 2.630 -1.939", "N -1.125 -0.741 0.174", "Si -1.776 -2.412 -0.042", "F 1.624 0.203 -2.095", "Cl -0.509 -1.211 3.453", "O -0.543 2.317 1.576", "O -2.469 1.085 2.697", "O 1.339 1.192 2.845", "H 0.035 -0.562 -4.652", "H -1.089 -2.632 -4.101", "H 1.290 -2.415 -3.722", "H 3.275 -1.687 1.533", "H 3.675 0.301 0.216", "H 3.582 -1.868 -0.857", "H 1.583 3.093 -1.834", "H -0.729 3.719 -1.516", "H -0.131 2.218 -3.324", "H -0.820 -0.648 1.159", "H -2.544 -2.742 1.177", "H -0.636 -3.335 -0.194", "H -2.675 -2.419 -1.210", "H -1.962 0.314 3.057", "H -1.893 -0.068 0.063", "H -1.377 1.880 2.005", "H 0.269 1.933 2.102", "H -0.459 1.962 0.644", "H -2.830 1.546 3.471", "H 0.854 0.374 3.132", "H 1.598 1.643 3.665"], "saddle 2": ["Si -0.178 -2.509 -3.149", "O 0.463 -1.217 -2.368", "Si 0.714 -0.010 -1.334", "O 1.959 -0.231 -0.282", "Si 3.189 -1.359 -0.176", "O -0.509 0.912 -0.808", "Si -1.410 2.222 -1.269", "N -0.401 -1.575 0.269", "Si -2.144 -1.541 0.091", "F 1.429 1.061 -2.358", "Cl 0.052 -0.582 3.524", "O 0.210 3.165 1.667", "O -1.836 1.823 2.743", "O 1.770 1.267 1.972", "H 0.882 -3.105 -3.994", "H -1.311 -2.062 -3.992", "H -0.651 -3.509 -2.163", "H 3.967 -1.008 1.029", "H 4.029 -1.281 -1.392", "H 2.601 -2.712 -0.051", "H -2.406 2.468 -0.206", "H -2.101 1.905 -2.542", "H -0.549 3.410 -1.457", "H 0.016 -2.499 0.134", "H -2.787 -2.782 0.598", "H -2.489 -1.406 -1.345", "H -2.672 -0.382 0.841", "H -1.343 1.009 3.005", "H -0.115 -1.258 1.205", "H -0.617 2.767 2.064", "H 1.144 2.127 1.819", "H 0.433 3.932 2.219", "H -2.451 1.527 2.053", "H 1.231 0.626 2.553", "H 1.884 0.802 1.101"], "the products' complex": ["Si 2.182 1.404 0.862", "O 1.571 1.136 -0.659", "Si 0.584 1.719 -1.795", "O -0.202 3.037 -1.330", "Si -1.355 3.883 -0.504", "O -0.363 0.574 -2.399", "Si -1.830 -0.127 -2.686", "N 0.457 -1.946 -0.026", "Si 1.918 -2.085 -1.114", "F 1.535 2.183 -3.008", "Cl -1.336 0.574 0.867", "O 0.931 -2.720 2.585", "O -2.844 -2.228 0.823", "O -0.391 -0.568 3.633", "H 1.991 0.182 1.667", "H 1.508 2.562 1.487", "H 3.631 1.681 0.719", "H -2.686 3.272 -0.708", "H -1.015 3.943 0.933", "H -1.351 5.254 -1.068", "H -1.936 -0.351 -4.147", "H -2.924 0.759 -2.234", "H -1.883 -1.428 -1.984", "H 0.064 -0.988 0.107", "H 3.026 -1.423 -0.407", "H 1.582 -1.463 -2.403", "H 2.138 -3.539 -1.237", "H 0.509 -1.948 3.043", "H -0.332 -2.515 -0.362", "H -2.427 -1.339 0.840", "H 1.872 -2.667 2.813", "H 0.200 0.077 4.051", "H -2.806 -2.485 -0.111", "H 0.670 -2.291 0.955", "H -0.687 -0.132 2.799"]}, "run_times": ["search by a learned potential (OrbMol-v2) plus a model of solvation (35 atoms): 963 s on 32 vCPUs (AMD EPYC).", "convergence of saddles, with the descents to their ends, by B3LYP-D4 in C-PCM water, in PySCF, 2 runs (35 atoms): 1,470 to 1,542 s each on 16 vCPUs (AMD EPYC, Intel Xeon).", "relaxation of the lowest candidates by B3LYP-D4 in C-PCM water, in PySCF, 4 runs (35 atoms): 308 to 1,157 s each on 16 vCPUs (AMD EPYC, Intel Xeon).", "vibrations by B3LYP-D4 in C-PCM water, in PySCF, 5 runs (35 atoms): 1,980 to 2,203 s each on 32 vCPUs (AMD EPYC).", "def2-TZVPD single points in PySCF, in four functionals in SMD water, and in ωB97M-V also in C-PCM and a vacuum, 6 runs (35 atoms): 1,234 to 1,578 s each on 8 vCPUs (AMD EPYC, Intel Xeon).", "search by a learned potential (OrbMol-v2) plus a model of solvation, 3 runs (13 to 22 atoms): 192 to 442 s each on 16 vCPUs (AMD EPYC, Intel Xeon).", "relaxation of the lowest candidates by B3LYP-D4 in C-PCM water, in PySCF, 2 runs (17 to 22 atoms): 213 to 299 s each on 8 vCPUs (AMD EPYC).", "vibrations by B3LYP-D4 in C-PCM water, in PySCF, 2 runs (17 to 22 atoms): 227 to 541 s each on 16 vCPUs (AMD EPYC).", "relaxation of the lowest candidates by B3LYP-D4 in C-PCM water, in PySCF, 3 runs (2 to 13 atoms): 12 to 258 s each on 4 vCPUs (AMD EPYC).", "vibrations by B3LYP-D4 in C-PCM water, in PySCF, 3 runs (2 to 13 atoms): 7 to 166 s each on 4 vCPUs (AMD EPYC).", "search by a learned potential (OrbMol-v2) plus a model of solvation, 2 runs (2 to 7 atoms): 11 to 22 s each on 4 vCPUs (AMD EPYC).", "def2-TZVPD single points in PySCF, in four functionals in SMD water, and in ωB97M-V also in C-PCM and a vacuum, 5 runs (2 to 22 atoms): 11 to 565 s each on 4 vCPUs (AMD EPYC, Intel Xeon)."]}